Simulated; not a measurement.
{"formula": "CdGeN2", "space_group": "Pna2_1", "property": "point defect", "of": {"defect": "interstitial H"}, "method": {"name": "r²SCAN supercell at one k-point, searched from several starting structures in PBEsol, corrected for its size, and set against HSE06's band edges", "program": "VASP 6.6.1, with our DFT code for the band edges and the permittivity, and pydefect 0.10.1 for the correction", "known_error": "Hydrogen's levels were 0.07 eV from measured ones on average in eight semiconductors; formation energies were 0.5 eV off for Schottky and Frenkel pairs, nearly all in halides, and a like calculation of neutral oxygen vacancies was 0.8 eV off."}, "notes": ["Charges from +1 to −1 were calculated, in a supercell of 64 atoms whose images lie 10.4 Å apart. There, at one mean-value k-point, away from Γ, VASP relaxed twelve defect structures with PBEsol, and then, with r²SCAN, the best at each charge that the defect held. A relaxation stops, often at its first step in the second functional, once it is predicted to gain under 4 meV more in the first or 8 meV in the second, and that gain is counted. One that runs out of steps may have up to 50 meV left. The size correction (after Kumagai and Oba) uses a static permittivity of 10.8 to 11.9 by axis.", "Only its likeliest places were calculated, so a lower one may have been missed. Only the nearest neighbours are listed, so longer bonds may be left out.", "The remaining notes are on the crystal's structure and ground state.", "The gap in r²SCAN is typically 20 to 30% too narrow, by our tests."], "caution": "Some of these results are doubtful; see the notes after them.", "structure": {"cell": {"a": 5.613, "b": 6.891, "c": 5.425}, "sites": [["Cd", "4a", 0.0789, 0.1236, 0], ["Ge", "4a", 0.0662, 0.6254, 0.0033], ["N", "4a", 0.0475, 0.5928, 0.3435], ["N", "4a", 0.1143, 0.1576, 0.4151]], "relaxed_in": "r²SCAN", "starting_structure": "a calculated one from the Materials Project"}, "values": {"host_band_gap_eV": 2.27, "stable_charges": [1, 0], "transition_levels": [{"charges": "+1/0", "above_valence_band_eV": 2.25, "below_conduction_band_eV": 0.02, "kind": "shallow donor"}], "formation_energy_with_fermi_level_at_valence_band_top_eV": {"+1": -0.8, "0": 1.45}, "formation_energy_with_fermi_level_in_mid_gap_eV": 0.33, "growth_for_these_energies": {"favours_the_defect": "most", "chemical_potentials_from_elements_at_0_K_eV": {"H": -0.71}, "in_equilibrium_with": ["H₂ gas at 1000 K and 1 bar"]}}, "ground_state": {"method": "r²SCAN", "program": "our DFT code", "energy_above_hull_meV_per_atom": 0, "magnetic_order": "none"}, "notes_on_the_results": {"notes": ["Aligned by the mean electrostatic potential, HSE06's valence-band top lies 0.56 eV below r²SCAN's, and its conduction-band bottom 0.22 eV above r²SCAN's, whose gap is 1.48 eV with the supercell's settings. Unless it is said below, a deep level stays put while those edges move, so its depth changes by that edge's shift.", "The level (+1/0) is shallow: no deeper state of its electron was found by a search that began in PBEsol, and a hydrogen-like model with a calculated band mass of 0.17 free-electron masses binds it by roughly 0.018 eV.", "At a charge of +1, it has 1 N at 1.04 Å.", "With the Fermi level at the valence-band top, the formation energy is 5.40 eV at a charge of −1. By these runs that charge is never stable, and in a larger cell the defect may not keep it.", "H₂ is taken as no richer than at 1000 K and 1 bar, and all else is at 0 K. With the Fermi level less than 0.80 eV above the valence-band top its energy is below zero, so it would form until it had pushed the Fermi level back."]}, "run_times": {"this_property": ["Our DFT code, r²SCAN single point (16 atoms, 48 k-points): 8 s on 4 vCPUs (Intel Xeon 6975P-C).", "Our DFT code, HSE06 single point with band energies (16 atoms, 90 k-points, bands at 1 k-point): 1.9 min on 16 vCPUs (AMD EPYC).", "Our DFT code, r²SCAN single point with band energies (16 atoms, 108 k-points, bands at 4 k-points): 14 s on 4 vCPUs (AMD EPYC 9R45).", "Our DFT code, r²SCAN DFPT Γ-point phonons, permittivity and Born charges with their ground state (16 atoms, 120 k-points, further k-points of its own for the field's response): 9 s on one H100 GPU.", "pydefect, finite-size charge corrections, 12 runs: 2 to 3 s each on 4 vCPUs (AMD EPYC), summing to 25 s.", "Its runs, timed or not, include those on the perfect crystal, and any on an element, but not those behind its hull of competing phases."]}}